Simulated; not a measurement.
{"formula": "CaCuGe", "space_group": "P-6m2", "property": "plasma frequency and Fermi velocity", "method": {"name": "r²SCAN", "program": "The DFT code and BoltzTraP2 26.3.1", "known_error": "In our tests on 28 metals, its plasma frequencies missed the measured ones by 13% in the median and were mostly too high, most of all in the magnets Fe and FeSn, at 1.7 and 2.6 times the measured."}, "notes": ["BoltzTraP2 interpolated the bands from 4600 irreducible k-points. The sums over the Fermi surface are at 300 K, without spin–orbit coupling. The plasma frequency is Drude's, unscreened. All electrons are taken to have one mean free path λ, which isn't calculated. Correlations that make electrons heavier are left out."], "caution": "The crystal's structure or ground state is in some doubt; see the notes after the results.", "structure": {"cell": {"a": 4.254, "c": 3.808}, "sites": [["Ca", "1a", 0, 0, 0], ["Cu", "1d", "1/3", "2/3", 0.5], ["Ge", "1f", "2/3", "1/3", 0.5]], "relaxed_in": "r²SCAN", "starting_structure": "a calculated one from the Materials Project"}, "values": {"plasma_frequency_eV": 5.22, "rms_fermi_velocity_1e5_m_per_s": 7.87, "resistivity_times_mean_free_path_1e-16_ohm_m2": 14.9, "lowest_plasma_frequency_eV": 4.42, "highest_plasma_frequency_eV": 6.53, "resistivity_times_mean_free_path_along_best_axis_1e-16_ohm_m2": 10.2, "resistivity_times_mean_free_path_along_worst_axis_1e-16_ohm_m2": 19.4}, "ground_state": {"method": "r²SCAN", "program": "dft", "energy_above_hull_meV_per_atom": 21, "magnetic_order": "none"}, "notes_on_the_results": {"notes": ["The plasma frequency is 4.42 eV in the ab plane and 6.53 along c, with a root mean square of 5.22. On their own k-mesh, these sums have 0.34 states per eV and atom at the Fermi level.", "The resistivity times λ is 19.4 × 10⁻¹⁶ Ω m² in the ab plane and 10.2 along c, with a harmonic mean of 14.9.", "The remaining notes are on the crystal's structure and ground state.", "The crystal lies 21 meV per atom above another structure of this formula, one from the Materials Project in space group Pnma."]}, "run_times": {"this_property": ["r²SCAN single point with band energies, 10 runs (3 atoms, 810 k-points): from 6 s (bands at 112 k-points) to 24 s (bands at 1,728 k-points) on 4 vCPUs, summing to 2.1 min.", "BoltzTraP2, band interpolation and Boltzmann transport, 4 runs (3 atoms, 4 bands): from 9 s (112 irreducible k-points) to 26 s (1,728 irreducible k-points) on 4 vCPUs (AMD EPYC), summing to 56 s.", "BoltzTraP2, band interpolation and Boltzmann transport (3 atoms, 4 bands, 4,600 irreducible k-points): 4.1 min on 32 vCPUs (AMD EPYC).", "Together these used 2.4 vCPU-hours."]}}